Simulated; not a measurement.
{"formula": "MgHg2S3", "space_group": "Imm2", "property": "effective masses", "method": {"name": "r²SCAN+rVV10 without spin–orbit coupling or phonons, as the bare bands' conductivity masses, averaged over each edge's carriers at 300 K", "program": "The DFT code and BoltzTraP2 26.3.1", "known_error": "In our tests against HSE06 with spin–orbit coupling, r²SCAN's mean masses were 8% off for the electrons of 12 semiconductors and 13% off for the holes of nine, which were mostly too light."}, "notes": ["A carrier's mass is the harmonic mean over directions.", "The distance to the next band is the least at one k-point, among the states within 0.1 eV of the edge.", "The remaining notes are on the crystal's structure and ground state.", "Without spin–orbit coupling, a narrow gap in r²SCAN+rVV10 of a compound of Sb, Te, Hg or Tl can be too wide as well as too narrow."], "structure": {"cell": {"a": 4.125, "b": 12.309, "c": 5.784}, "sites": [["Mg", "2a", 0, 0, 0], ["Hg", "4d", 0, 0.3349, 0.0052], ["S", "2b", 0, 0.5, 0.2739], ["S", "4d", 0, 0.1611, 0.2453]], "relaxed_in": "r²SCAN+rVV10", "starting_structure": "a calculated one from the Alexandria database"}, "values": {"electron_mass_mₑ": 0.14, "electron_masses_by_direction_mₑ": {"along a": 0.13, "along b": 0.15, "along c": 0.15}, "electron_density_of_states_mass_mₑ": 0.13, "effective_density_of_conduction_states_at_300_K_per_cm3": 1.2e+18, "conduction_bottom_at": "Γ", "distance_to_the_next_conduction_band_eV": 2.99, "hole_mass_mₑ": 0.67, "hole_masses_by_direction_mₑ": {"along a": 0.3, "along c": 1.1, "along b": 4.0}, "hole_density_of_states_mass_mₑ": 1.1, "effective_density_of_valence_states_at_300_K_per_cm3": 3.1e+19, "valence_top_at": "Γ", "distance_to_the_next_valence_band_eV": 0.01}, "ground_state": {"method": "r²SCAN+rVV10", "program": "dft", "energy_above_hull_meV_per_atom": 54, "magnetic_order": "none"}, "run_times": {"this_property": ["r²SCAN+rVV10 single point with band energies, 2 runs (6 atoms, 144 k-points): 17 s (bands at 66 k-points) and 18 s (bands at 96 k-points) on 4 vCPUs (AMD EPYC).", "r²SCAN+rVV10 single point with band energies, 4 runs (6 atoms, 144 k-points): from 9 s (bands at 218 k-points) to 13 s (bands at 320 k-points) on 16 vCPUs (AMD EPYC), summing to 42 s.", "BoltzTraP2, band interpolation and Boltzmann transport (6 atoms, 4 bands, 604 irreducible k-points): 29 s on 4 vCPUs (Intel Xeon).", "Together these used 15 vCPU-minutes."]}}